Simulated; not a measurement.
{"subject": "A step of wet etching: the In–P bond of In(OH)₂(H₂O)–PH₂, attacked in water by H₃O⁺ (hydrolysis), with 1 further water molecule", "context": "The cluster is a free molecule that stands for one site of InP, with no lattice to hold it. A metal starts with at most four neighbours here, fewer than it has in many solids, and so may react far more easily than its film. Its levels include its uptake of water, which is taken to be fast, so they aren't like for like with a nonmetal's. It can take up only the case's own few waters, which it shares with any second metal, so it may still have too few. The etchant is met in acid baths. Clusters and etchants are crossed systematically, so this needn't be a workable etch, and one step's rate isn't a film's etch rate.", "cluster_smiles": "[OH][In:1]([OH])(<-[OH2])[PH2:2]", "etchant_smiles": "[OH3+:3]", "numbered_atoms": "1 is the centre, 2 leaves it, and 3 or an atom like it attacks. Protons on N, O, S and halogens are free to move, so the names are of the starting forms.", "total_charge": 1, "method": {"search": "A learned potential (OrbMol-v2), with a correction for the solvent that we fitted to DFT, searched at random for the complexes, intermediates and saddles, with protons passing directly or by way of the other molecules. It kept only paths on which the named etchant breaks the named bond, though a water may bind the centre too, and which leave the cluster's other bonds whole. So an attack by another of the molecules, on another bond or on a capping group may be faster. Most of that search ran on a quicker network that we taught to copy the potential, which then refined the lowest. A second search tried more of the waters on each metal, and other ways of sharing them and their protons, at the minima and saddles of the likelier paths, and a third did so again at those that then seemed to decide the barrier. DFT converged those that seemed clearly lower, and ωB97M-V chose among them. B3LYP-D4 binds each of a metal's ligands about 10 kJ/mol more weakly than ωB97M-V. That, and its liking for H₃O⁺, were then allowed for in choosing those forms, the paths and the side wells. All structures are closed shells, so no path by way of radicals, or of the solid's own electrons and holes, was searched.", "structures_and_vibrations": "B3LYP-D4 in PySCF, in a C-PCM continuum of water with SMD's radii (but at least 2 Å for metals), then converged the lowest candidates, followed each saddle downhill to both its ends by relaxations in short steps, and gave the vibrations, by differences of its forces. Its basis is def2-SVP on H to F, and def2-TZVP on heavier atoms without the main groups' f functions, with diffuse functions on N, chalcogens and halogens. Every structure, vibration and energy here is from DFT or beyond. ", "energies": "Final energies are single points by PySCF, in the def2-TZVPD basis with density fitting, in SMD's continuum of water at 25 °C, with SMD18's radii for Br and I and at least 2 Å for each metal. Elements past Kr have def2's scalar-relativistic core potentials, and there is no other relativity, no spin–orbit coupling and no counterpoise correction. The second continuum is C-PCM, with 1.2 times the van der Waals radii (1.32 Å for H, and at least 2.4 Å for metals) and no surface tensions. The values in a vacuum are on the same structures. There most ions with two or more negative charges don't bind their last electrons, which only the basis holds in. CCSD(T) is a composite estimate of its basis limit in a vacuum, with ωB97M-V's solvation energy added: Hartree–Fock in quadruple zeta, MP2's correlation extrapolated from triple and quadruple zeta (both by PySCF), and Psi4's DLPNO-CCSD(T) less its local MP2 in triple zeta, with its normal cut-offs, but for a tight one on pairs and looser ones on triples. The bases are jun-cc-pV(n+d)Z for H, B to F and Al to Cl, cc-pwCVnZ for the d block, and aug-cc-pwCVnZ less its highest diffuse shell for the heavier p block, with core potentials from Cu on. The d block's outer cores and the heavier p block's d shells are correlated, and other cores are frozen. On 14 small reactions of ours, the local approximation was 0.014 eV (0.6% of their mean size) from canonical CCSD(T) on average, and at most 0.04 eV (3%), and bound every complex a little too weakly.", "charges_and_bond_orders": "Charges, Wiberg's bond orders (both in intrinsic atomic orbitals) and frontier levels are ωB97M-V's in SMD. Atoms are numbered by their lines in that point's own structure, and angles are in degrees.", "free_energies": "A free energy adds to each method's energy the zero-point and thermal terms of a rigid rotor and harmonic oscillator, with Grimme's free-rotor entropy for soft modes, at 1 mol/L. Each state is the lowest arrangement that was found for it, with no symmetry number or entropy of conformers, so values are for one bond. Changes of conformer and of hydrogen bonds, the moves of protons away from an intermediate's centre or within the reactants' and products' complexes, and a metal's uptake of water are all taken to be fast.", "barriers_and_rates": "The barrier is the largest rise in free energy along the path, from the separate reactants, their complex, or any intermediate that is reached before that rise's top. B3LYP-D4, with estimated thermal terms, judges which minima off the path are so reached. But where such a minimum seemed deep enough to raise the barrier, and its way in lay within about 30 kJ/mol of that top, ωB97M-V at 25 °C settles it for all methods. Every method's barrier is along the path that is lowest by ωB97M-V, which needn't be its own lowest. Rates are Eyring's, with no tunnelling or recrossing. The continuum is that of pure water at 25 °C at every temperature, which is a rough stand-in for a hot or concentrated bath, and its own entropy is counted in the energy. Bringing molecules together costs a gas's entropy here, so a barrier from the separate reactants probably grows too fast with temperature, by roughly 15 kJ/mol in 100 K, and these rates give no reliable activation energy."}, "known_errors": "These calculations missed their check against measurements, in every method. On 31 measured rates of molecules in water, ωB97M-V's barriers are 13 kJ/mol (17%) off on average, which is over a hundredfold in rate. It orders 49 of 53 clearly different pairs of molecules' rates rightly, but its differences are about as far off as the measured ones are large. Against 19 etch rates of Si, Ge and their compounds, each taken as one site's barrier, it's 27 kJ/mol (30%) off, and orders only 16 of 21 clear pairs rightly, so it doesn't predict selectivities. Its 22 activation energies are 30 kJ/mol (51%) too low on average. No molecule tested an oxidation, fluoride's attack on Si, or any bond of Si or Ge but Si–O, and nothing tested HfO₂, ZrO₂, a low-k film or any III–V compound but AlN. For metals, ωB97M-V's barriers are 15 kJ/mol (29%) too low on average for eight exchanges on dissolved Al and Ga. Against nine etch rates of metals' oxides they are 44 (54%) too low, and order only 8 of 14 clear pairs rightly. The continuum alone hydrates a small ion too weakly, so with few waters the separate reactants lie too high, by tens of kJ/mol where there are none, and the levels above them are too low. The barrier can still be much higher, with so little water to carry a proton or hydrate the group that leaves. Water's own path also runs in such a bath, so a barrier above water's doesn't mean that this etchant slows the step. In our own tests, three new searches in place of the one, with an earlier and less thorough way of following them up, moved 102 barriers by 4 kJ/mol (6%) on average, 13 of them by over 10, and by at most 26. Converging and vibrating the structures again in a triple-zeta basis on every atom moved 21 smaller cases' barriers by 1.2 kJ/mol (1.4%) on average, and by at most 4. The forces leave out the grid's response. Adding it, on a finer grid, moved 34 structures' free energies by 0.3 kJ/mol on average (0.4% of a typical barrier), and by at most 3.", "separate_reactants": {"about": "The zero of every level is the cluster alone at 1 mol/L, and the etchant together with its waters at 1 mol/L, each in the continuum. Its metal has taken up no more water there, so the other levels include any that it then binds.", "cluster": {"centre": "In2", "centre's_charge": 1.38, "centre's_neighbours": [{"atoms": "In2–P5", "group": "PH₂, which leaves", "length_ang": 2.504, "bond_order": 0.9, "charge": -0.27}, {"atoms": "In2–O1", "group": "OH", "length_ang": 2.073, "bond_order": 0.56, "charge": -1.01, "hydrogen_bonds_accepted": 0, "angle_from_the_leaving_atom": 126}, {"atoms": "In2–O3", "group": "OH", "length_ang": 2.071, "bond_order": 0.56, "charge": -1.01, "hydrogen_bonds_accepted": 0, "angle_from_the_leaving_atom": 129}, {"atoms": "In2–O4", "group": "OH₂", "length_ang": 2.327, "bond_order": 0.24, "charge": -0.73, "hydrogen_bonds_accepted": 0, "angle_from_the_leaving_atom": 102}], "highest_filled_eV": -9.118, "lowest_empty_eV": 0.24}, "etchant_with_its_waters": {"molecules": "H₃O⁺ + H₂O", "highest_filled_eV": -13.067}}, "mechanism": "hydrolysis, in which the metal's uptake of water isn't counted as a step of its own", "lowest_path_found": [{"point": "the reactants' complex", "molecules": "InH₁₁PO₅⁺", "free_energy_at_25_C_kJ_per_mol": {"ωB97M-V": -60.3, "PBE0-D3(BJ)": -48.7, "r²SCAN-D4": -54.5, "LC-ωPBE-D3(BJ)": -53.1, "CCSD(T)": -57.5, "ωB97M-V in C-PCM": -81.8}, "energy_without_thermal_terms_by_ωB97M-V_kJ_per_mol": -107.3, "centre": "In2", "centre's_charge": 1.36, "centre's_neighbours": [{"atoms": "In2–P5", "group": "PH₂, which leaves", "length_ang": 2.507, "bond_order": 0.9, "charge": -0.27}, {"atoms": "In2–O1", "group": "OH", "length_ang": 2.062, "bond_order": 0.56, "charge": -1.0, "hydrogen_bonds_accepted": 0, "angle_from_the_leaving_atom": 179}, {"atoms": "In2–O3", "group": "OH₂", "length_ang": 2.403, "bond_order": 0.22, "charge": -0.73, "hydrogen_bonds_accepted": 0, "angle_from_the_leaving_atom": 94}, {"atoms": "In2–O4", "group": "OH₂", "length_ang": 2.398, "bond_order": 0.22, "charge": -0.73, "hydrogen_bonds_accepted": 0, "angle_from_the_leaving_atom": 95}, {"atoms": "In2–O6", "group": "OH₂", "length_ang": 2.396, "bond_order": 0.22, "charge": -0.72, "hydrogen_bonds_accepted": 0, "angle_from_the_leaving_atom": 95}, {"atoms": "In2–O7", "group": "OH₂", "length_ang": 2.389, "bond_order": 0.22, "charge": -0.72, "hydrogen_bonds_accepted": 0, "angle_from_the_leaving_atom": 97}], "imaginary_modes_counted_as_real_per_cm": ["70i", "12i"]}, {"point": "saddle 1", "what": "Between the two ends of its descents, H14 moves from O6 to P5 and H16 moves from O7 to O6.", "unstable_mode_per_cm": "1263i", "that_mode_mostly_changes": ["O6–H14", "P5–H14"], "free_energy_at_25_C_kJ_per_mol": {"ωB97M-V": 51.3, "PBE0-D3(BJ)": 43.2, "r²SCAN-D4": 36.6, "LC-ωPBE-D3(BJ)": 40.2, "CCSD(T)": 53.3, "ωB97M-V in C-PCM": 35.2}, "energy_without_thermal_terms_by_ωB97M-V_kJ_per_mol": 1.1, "centre": "In2", "centre's_charge": 1.46, "centre's_neighbours": [{"atoms": "In2–P5", "group": "PH₃, which leaves", "length_ang": 2.526, "bond_order": 0.73, "charge": -0.05}, {"atoms": "In2–O1", "group": "OH", "length_ang": 2.048, "bond_order": 0.61, "charge": -0.98, "hydrogen_bonds_accepted": 0, "angle_from_the_leaving_atom": 142}, {"atoms": "In2–O3", "group": "OH₂", "length_ang": 2.351, "bond_order": 0.23, "charge": -0.72, "hydrogen_bonds_accepted": 0, "angle_from_the_leaving_atom": 91}, {"atoms": "In2–O4", "group": "OH₂", "length_ang": 2.372, "bond_order": 0.23, "charge": -0.72, "hydrogen_bonds_accepted": 0, "angle_from_the_leaving_atom": 92}, {"atoms": "In2–O7", "group": "OH", "length_ang": 2.115, "bond_order": 0.47, "charge": -0.94, "hydrogen_bonds_accepted": 1, "angle_from_the_leaving_atom": 98}], "other_changing_bonds": [{"atoms": "P5–H14", "length_ang": 1.652, "bond_order": 0.58}, {"atoms": "O6–H14", "length_ang": 1.31, "bond_order": 0.34}, {"atoms": "O6–H16", "length_ang": 1.038, "bond_order": 0.64}, {"atoms": "O7–H16", "length_ang": 1.541, "bond_order": 0.2}]}, {"point": "intermediate 1", "what": "an intermediate with the bond whole, and no new group other than water on the metal", "molecules": "InH₁₁PO₅⁺", "free_energy_at_25_C_kJ_per_mol": {"ωB97M-V": -24.0, "PBE0-D3(BJ)": -9.6, "r²SCAN-D4": -21.5, "LC-ωPBE-D3(BJ)": -28.6, "CCSD(T)": -27.3, "ωB97M-V in C-PCM": -43.2}, "energy_without_thermal_terms_by_ωB97M-V_kJ_per_mol": -70.2, "centre": "In2", "centre's_charge": 1.49, "centre's_neighbours": [{"atoms": "In2–P5", "group": "PH₃, which leaves", "length_ang": 2.727, "bond_order": 0.47, "charge": 0.21}, {"atoms": "In2–O1", "group": "OH", "length_ang": 2.065, "bond_order": 0.57, "charge": -1.0, "hydrogen_bonds_accepted": 0, "angle_from_the_leaving_atom": 97}, {"atoms": "In2–O3", "group": "OH", "length_ang": 2.065, "bond_order": 0.57, "charge": -1.0, "hydrogen_bonds_accepted": 0, "angle_from_the_leaving_atom": 98}, {"atoms": "In2–O4", "group": "OH₂", "length_ang": 2.336, "bond_order": 0.23, "charge": -0.72, "hydrogen_bonds_accepted": 0, "angle_from_the_leaving_atom": 92}, {"atoms": "In2–O6", "group": "OH₂", "length_ang": 2.327, "bond_order": 0.23, "charge": -0.72, "hydrogen_bonds_accepted": 0, "angle_from_the_leaving_atom": 179}, {"atoms": "In2–O7", "group": "OH₂", "length_ang": 2.337, "bond_order": 0.23, "charge": -0.72, "hydrogen_bonds_accepted": 0, "angle_from_the_leaving_atom": 92}], "imaginary_modes_counted_as_real_per_cm": ["28i"]}, {"point": "saddle 2", "what": "Between the two ends of its descents, In2–P5 breaks.", "unstable_mode_per_cm": "78i", "that_mode_mostly_changes": ["In2–P5"], "free_energy_at_25_C_kJ_per_mol": {"ωB97M-V": -7.8, "PBE0-D3(BJ)": 11.4, "r²SCAN-D4": 1.0, "LC-ωPBE-D3(BJ)": -5.7, "CCSD(T)": -9.5, "ωB97M-V in C-PCM": -15.9}, "energy_without_thermal_terms_by_ωB97M-V_kJ_per_mol": -56.5, "centre": "In2", "centre's_charge": 1.61, "centre's_neighbours": [{"atoms": "In2–P5", "group": "PH₃, which leaves", "length_ang": 3.656, "bond_order": 0.12, "charge": 0.07}, {"atoms": "In2–O1", "group": "OH", "length_ang": 2.032, "bond_order": 0.62, "charge": -0.98, "hydrogen_bonds_accepted": 0, "angle_from_the_leaving_atom": 75}, {"atoms": "In2–O3", "group": "OH", "length_ang": 2.031, "bond_order": 0.63, "charge": -0.98, "hydrogen_bonds_accepted": 0, "angle_from_the_leaving_atom": 78}, {"atoms": "In2–O4", "group": "OH₂", "length_ang": 2.301, "bond_order": 0.26, "charge": -0.71, "hydrogen_bonds_accepted": 0, "angle_from_the_leaving_atom": 71}, {"atoms": "In2–O6", "group": "OH₂", "length_ang": 2.296, "bond_order": 0.26, "charge": -0.71, "hydrogen_bonds_accepted": 0, "angle_from_the_leaving_atom": 124}, {"atoms": "In2–O7", "group": "OH₂", "length_ang": 2.239, "bond_order": 0.28, "charge": -0.71, "hydrogen_bonds_accepted": 0, "angle_from_the_leaving_atom": 153}]}, {"point": "the products' complex", "molecules": "InH₈O₅⁺ + H₃P", "free_energy_at_25_C_kJ_per_mol": {"ωB97M-V": -9.2, "PBE0-D3(BJ)": 5.5, "r²SCAN-D4": -1.9, "LC-ωPBE-D3(BJ)": -10.3, "CCSD(T)": -14.0, "ωB97M-V in C-PCM": -14.5}, "energy_without_thermal_terms_by_ωB97M-V_kJ_per_mol": -58.2, "centre": "In2", "centre's_charge": 1.66, "centre's_neighbours": [{"atoms": "In2–P5", "group": "PH₃, which leaves", "length_ang": 4.363, "bond_order": 0, "charge": 0.07}, {"atoms": "In2–O1", "group": "OH₂", "length_ang": 2.22, "bond_order": 0.3, "charge": -0.72, "hydrogen_bonds_accepted": 0}, {"atoms": "In2–O3", "group": "OH", "length_ang": 2.034, "bond_order": 0.63, "charge": -0.98, "hydrogen_bonds_accepted": 0}, {"atoms": "In2–O4", "group": "OH₂", "length_ang": 2.302, "bond_order": 0.26, "charge": -0.71, "hydrogen_bonds_accepted": 0}, {"atoms": "In2–O6", "group": "OH", "length_ang": 2.033, "bond_order": 0.63, "charge": -0.98, "hydrogen_bonds_accepted": 0}, {"atoms": "In2–O7", "group": "OH₂", "length_ang": 2.283, "bond_order": 0.26, "charge": -0.71, "hydrogen_bonds_accepted": 0}]}], "barrier": {"at_25_C_kJ_per_mol": {"ωB97M-V": 111.6, "PBE0-D3(BJ)": 91.9, "r²SCAN-D4": 91.1, "LC-ωPBE-D3(BJ)": 93.3, "CCSD(T)": 110.8, "ωB97M-V in C-PCM": 116.9}, "range_over_the_methods_kJ_per_mol": 25.8, "that_range_as_percent_of_ωB97M-V's_barrier": 23, "by_ωB97M-V_it_runs": "from the reactants' complex to saddle 1", "its_parts_by_ωB97M-V_kJ_per_mol": {"energy_in_a_vacuum": 115.4, "the_continuum": -7.0, "zero_point_energy": -7.6, "thermal_enthalpy": -8.7, "minus_T_times_entropy": 19.6}, "the_same_rise_by_the_structures'_B3LYP-D4_kJ_per_mol": 95.1}, "rates": [{"celsius": 25, "barrier_by_ωB97M-V_kJ_per_mol": 111.6, "log10_of_the_rate_per_second_with_1_mol_per_L_of_etchant": {"ωB97M-V": -6.8, "PBE0-D3(BJ)": -3.3, "r²SCAN-D4": -3.2, "LC-ωPBE-D3(BJ)": -3.6, "CCSD(T)": -6.6, "ωB97M-V in C-PCM": -7.7}}, {"celsius": 80, "barrier_by_ωB97M-V_kJ_per_mol": 114.5, "log10_of_the_rate_per_second_with_1_mol_per_L_of_etchant": {"ωB97M-V": -4.1, "PBE0-D3(BJ)": -1.1, "r²SCAN-D4": -1.0, "LC-ωPBE-D3(BJ)": -1.4, "CCSD(T)": -3.9, "ωB97M-V in C-PCM": -4.9}}, {"celsius": 160, "barrier_by_ωB97M-V_kJ_per_mol": 118.7, "log10_of_the_rate_per_second_with_1_mol_per_L_of_etchant": {"ωB97M-V": -1.4, "PBE0-D3(BJ)": 1.0, "r²SCAN-D4": 1.1, "LC-ωPBE-D3(BJ)": 0.8, "CCSD(T)": -1.3, "ωB97M-V in C-PCM": -2.0}}], "net_reaction": {"about": "That bond's reaction with the neutral reagent, between separate molecules in the continuum with no explicit water, each at 1 mol/L but for water, which is pure. Against eight measured equilibria, ωB97M-V's net reactions are 28 kJ/mol (109%) too favourable for the four in which HF replaces a borate's OH, and 6 (47%) off on average for the rest.", "smiles": "O + [OH][In]([OH])(<-[OH2])[PH2] >> P + [OH][In]([OH])([OH])<-[OH2]", "free_energy_at_25_C_kJ_per_mol": {"ωB97M-V": 22.1, "PBE0-D3(BJ)": 33.1, "r²SCAN-D4": 24.9, "LC-ωPBE-D3(BJ)": 20.2, "CCSD(T)": 21.9, "ωB97M-V in C-PCM": 24.3}, "energy_without_thermal_terms_by_ωB97M-V_kJ_per_mol": 41.6}, "starts_in_the_search": 9861, "series": ["In(OH)₂(H₂O) bound to an element of group V, in which what changes is the group that leaves", "M(OH)₂(H₂O)–PH₂, in which what changes is the element M", "In(OH)₂(H₂O)–PH₂ with each etchant"], "structures_ang": {"the separate cluster": ["O -0.096 2.036 -0.997", "In -0.152 0.070 -0.342", "O -2.199 -0.235 -0.430", "O -0.206 0.541 1.936", "P 1.709 -1.598 -0.503", "H 0.818 2.290 -1.194", "H -2.398 -1.174 -0.298", "H -0.864 1.218 2.169", "H 0.638 0.872 2.288", "H 0.824 -2.685 -0.745", "H 1.926 -1.335 -1.884"], "the reactants' complex": ["O -0.650 1.006 -1.700", "In 0.070 -0.079 -0.101", "O -0.847 -2.009 -1.202", "O 2.028 -0.429 -1.441", "P 0.909 -1.399 1.858", "O 1.028 1.989 0.636", "O -2.046 0.515 0.835", "H 0.979 2.125 1.597", "H -1.557 -1.773 -1.822", "H -2.429 1.322 0.451", "H 2.303 0.354 -1.948", "H 0.572 -0.383 2.795", "H -0.320 -2.095 2.022", "H -1.247 -2.648 -0.588", "H 0.594 2.766 0.244", "H -0.188 0.740 -2.508", "H 2.807 -0.682 -0.918", "H -2.004 0.680 1.792"], "saddle 1": ["O -1.115 -0.621 2.565", "In -0.261 -0.135 0.768", "O 0.598 -2.321 0.663", "O -1.342 1.976 0.733", "P 1.852 0.808 -0.245", "O 0.523 0.133 -2.740", "O -1.240 -0.630 -1.040", "H -1.549 0.165 2.932", "H 1.048 -2.603 1.477", "H -1.086 2.545 1.479", "H -2.311 1.908 0.787", "H 3.001 0.139 0.213", "H 2.072 2.142 0.143", "H 1.338 0.511 -1.786", "H 0.917 -0.642 -3.175", "H -0.264 -0.215 -2.158", "H -0.091 -2.989 0.508", "H -2.089 -0.171 -1.124"], "intermediate 1": ["O 0.956 1.878 0.389", "In -0.227 0.194 0.232", "O -1.756 -1.189 0.360", "O 0.633 -0.586 2.259", "P 1.518 -1.318 -1.218", "O -1.701 1.481 1.492", "O -1.215 1.080 -1.692", "H 1.831 1.705 0.012", "H -1.491 -2.011 -0.080", "H 1.589 -0.444 2.362", "H 0.494 -1.538 2.401", "H 1.148 -2.649 -1.490", "H 2.803 -1.498 -0.671", "H -0.597 1.587 -2.245", "H -1.580 2.439 1.385", "H -2.638 1.313 1.296", "H -1.603 0.412 -2.282", "H 1.835 -0.855 -2.510"], "saddle 2": ["O -1.686 -0.857 -0.576", "In -0.415 0.429 0.351", "O 1.222 0.594 1.543", "O 0.643 1.218 -1.534", "P 1.732 -2.211 -0.987", "O -1.702 0.197 2.238", "O -1.418 2.429 0.256", "H -1.350 -1.046 -1.466", "H 2.018 0.616 0.989", "H 0.034 1.472 -2.249", "H 1.201 0.510 -1.906", "H 1.288 -3.107 -1.993", "H 1.486 -3.094 0.095", "H -1.844 2.699 1.088", "H -2.297 -0.572 2.208", "H -1.182 0.094 3.054", "H -0.837 3.166 0.000", "H 3.108 -2.537 -1.113"], "the products' complex": ["O -0.176 -1.095 -0.881", "In 0.658 0.950 -0.667", "O -0.238 1.880 0.904", "O -0.912 1.620 -2.213", "P -1.114 -1.851 2.170", "O 2.205 1.208 -1.960", "O 2.127 0.002 0.801", "H -0.517 -1.427 -0.010", "H -0.925 -1.147 -1.500", "H -0.848 1.164 -3.070", "H -1.833 1.505 -1.923", "H -1.430 -3.121 2.713", "H -2.211 -1.157 2.736", "H 1.884 1.644 -2.765", "H -0.979 2.417 0.584", "H -0.169 -1.487 3.161", "H 2.763 -0.609 0.392", "H 1.715 -0.495 1.528"]}, "run_times": ["search by a learned potential (OrbMol-v2) plus a model of solvation, 5 runs (7 to 18 atoms): 55 to 1,108 s each on 16 vCPUs (AMD EPYC).", "convergence of saddles, with the descents to their ends, by B3LYP-D4 in C-PCM water, in PySCF, 3 runs (18 atoms): 331 to 469 s each on 8 vCPUs (AMD EPYC, Intel Xeon).", "relaxation of the lowest candidates by B3LYP-D4 in C-PCM water, in PySCF, 5 runs (18 atoms): 61 to 337 s each on 8 vCPUs (AMD EPYC, Intel Xeon).", "vibrations by B3LYP-D4 in C-PCM water, in PySCF, 8 runs (18 atoms): 212 to 380 s each on 16 vCPUs (AMD EPYC).", "def2-TZVPD single points in PySCF, in four functionals in SMD water, and in ωB97M-V also in C-PCM and a vacuum, 13 runs (3 to 18 atoms): 18 to 385 s each on 4 vCPUs (AMD EPYC, Intel Xeon).", "relaxation of the lowest candidates by B3LYP-D4 in C-PCM water, in PySCF, 5 runs (3 to 11 atoms): 14 to 154 s each on 4 vCPUs (AMD EPYC, Intel Xeon).", "vibrations by B3LYP-D4 in C-PCM water, in PySCF, 5 runs (3 to 11 atoms): 7 to 196 s each on 4 vCPUs (AMD EPYC).", "search by a learned potential (OrbMol-v2) plus a model of solvation, 4 runs (3 to 10 atoms): 10 to 211 s each on 4 vCPUs (AMD EPYC)."]}